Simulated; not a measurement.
{"formula": "TlTbS2", "space_group": "R-3m", "property": "surface energy and band edges", "of": {"face": "(1 0 -1 10)", "termination": "S, with TlTb at 0.63 Å beneath it as cut"}, "method": {"name": "r²SCAN+rVV10 on a slab, with HSE06 for the band edges that are marked so", "program": "our DFT code", "known_error": "In our tests on ten faces, ionisation energies were on average 0.4 eV off in HSE06 and 0.8 in r²SCAN, and up to 1.1 and 1.7 too low (MgO), and seven faces' affinities 0.3 and 0.4 eV off on average, and up to 0.9 and 1.2; the surface energy is untested."}, "notes": ["The band edges are the crystal's own, and leave out the face's states in the gap.", "The cut breaks 14.5 Tl–S (3.21 Å) and 3.6 Tb–S (2.76 Å) bonds per nm², for the two new faces together.", "The band edges leave out the 4f levels of Tb, which may really lie in the gap and set the ionisation energy or the affinity.", "The slab is bare and stoichiometric. A learned potential (PET-OMat) chose its cut and starting positions, from which r²SCAN+rVV10 relaxed it, with its middle held. A reconstruction may have been missed.", "The remaining notes are on the crystal's structure and ground state.", "Tb is calculated as trivalent, with its 4f electrons held in the core, so their moment and levels are left out. Its PAW file is pslibrary's, regenerated with an added f projector that was set by agreement with VASP.", "The gap in r²SCAN+rVV10 is typically 20 to 30% too narrow, by our tests.", "With spin–orbit coupling a gap in r²SCAN+rVV10 is usually too narrow, so it needn't be nearer the real one than the gap without.", "The ground state's values with spin–orbit coupling are our DFT code's without it, plus the changes that VASP finds in r²SCAN, since our DFT code can't add it with our PAW files that hold 4f electrons in the core."], "caution": "The crystal's structure or ground state is in some doubt; see the notes after the results.", "structure": {"cell": {"a": 4.006, "c": 22.365}, "sites": [["Tl", "3a", 0, 0, 0], ["Tb", "3b", 0, 0, 0.5], ["S", "6c", 0, 0, 0.2337]], "relaxed_in": "r²SCAN+rVV10", "starting_structure": "a calculated one from the Materials Project", "slab": {"atoms": 40, "thickness_A": 18.8, "surface_cell": {"a": 4.01, "b": 13.76, "gamma": 90.0}}}, "values": {"surface_energy_J_per_m2": 0.54, "ionisation_energy_eV": 4.79, "electron_affinity_eV": 3.0, "ionisation_energy_hse06_eV": 4.92, "electron_affinity_hse06_eV": 2.8, "gap_at_face_eV": 1.65, "empty_surface_states_below_conduction_bottom_eV": 0.14, "tensile_surface_stress_averaged_over_directions_N_per_m": 0.3, "outer_atoms_move_out_from_slab_middle_A": {"S": -0.09}}, "ground_state": {"method": "r²SCAN+rVV10", "program": "our DFT code", "energy_above_hull_meV_per_atom": 0, "magnetic_order_without_4f_moments": "none"}, "notes_on_the_results": {"notes": ["The values leave out spin–orbit coupling, which takes the crystal's gap from 1.78 to 1.67 eV, and can move both band edges.", "The remaining notes are on the crystal's structure and ground state.", "The ground state's band edges weren't searched for again with spin–orbit coupling, so its gap with that may be too wide."]}, "run_times": {"this_property": ["The learned potential PET-OMat, first guess at the structure, which DFT may not use (4 atoms): 8 s on 4 vCPUs (Intel Xeon).", "The learned potential PET-OMat, screening and relaxations of candidate slabs, 3 runs (at most 128 atoms): from 32 s (1 face) to 3.0 min (13 faces) on 16 vCPUs (AMD EPYC), summing to 4.4 min.", "Our DFT code, r²SCAN+rVV10 relaxation in a fixed cell, 6 runs (cell with vacuum): from 19 s (16 atoms, 12 k-points, 5 steps) to 41 s (40 atoms, 8 k-points, 6 steps) on 16 vCPUs (Intel Xeon), summing to 2.6 min.", "Our DFT code, r²SCAN+rVV10 single point, 8 runs: from 5 s (4 atoms, 135 k-points) to 33 s (28 atoms, 3 k-points, cell with vacuum) on 4 vCPUs (Intel Xeon), summing to 2.1 min.", "Our DFT code, r²SCAN+rVV10 single point, 4 runs (cell with vacuum): from 10 s (28 atoms, 10 k-points) to 34 s (40 atoms, 10 k-points) on 16 vCPUs, summing to 72 s.", "Our DFT code, r²SCAN+rVV10 single point with band energies, 3 runs (cell with vacuum): from 22 s (24 atoms, 15 k-points, bands at 26 k-points) to 38 s (28 atoms, 15 k-points, bands at 26 k-points) on 16 vCPUs, summing to 96 s.", "Our DFT code, r²SCAN+rVV10 single point with band energies, 2 runs (4 atoms, bands at 1 k-point): 5 s (100 k-points) and 5 s (75 k-points) on 4 vCPUs (Intel Xeon).", "Our DFT code, HSE06 single point with band energies, 2 runs (4 atoms, 100 k-points): 18 s (bands at 1 k-point) and 29 s (bands at 4 k-points) on 16 vCPUs (AMD EPYC).", "Our DFT code, HSE06 single point, 3 runs (cell with vacuum): from 82 s (16 atoms, 6 k-points) to 7.1 min (28 atoms, 3 k-points) on 16 vCPUs (Intel Xeon), summing to 11 min.", "Together these used 5.9 vCPU-hours.", "These runs were for 3 cuts of its faces together."]}}